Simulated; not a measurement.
{"material": "Zr₃Au on Ge(001)", "family": "metallic compounds on silicon and germanium", "design": {"semiconductor": "Ge", "face": "(001)", "contact": "Zr3Au"}, "name": "Zr₃Au on Ge(001)", "semiconductor": "Ge", "semiconductor_face": "(001)", "contact": "Zr3Au", "contact_structure": "relaxed from COD 1510331", "contact_space_group": "Pm-3n", "spin": "none, so any magnetic order is left out", "terminating_element": null, "segregated_element": null, "method": "Periodic cells of alternating semiconductor and contact, each with two interfaces and its own orientation of the contact, which takes the strain. The learned potential PET-MAD chose each cell's endings and arrangement. Our DFT code then relaxed all but the semiconductor's middle in r²SCAN (PAW, 480 eV). A barrier joins r²SCAN's Fermi level to the bulk's HSE06 band edges through the electrostatic potential in that middle, with spin–orbit coupling in the valence edge. It and the interface energy are means of the cell's two interfaces. The interface energy is against the bulk semiconductor and the strained contact, whose strain energy is the learned potential's, at the chemical potentials given, which are in the middle of any range that is left free, and against the pure element for any added atoms. That with no reservoir has each cell at the potentials that favour it least, of those that the two crystals allow. A relaxation has settled once its forces are under 0.12 eV/Å and the next step promises under 0.03 eV, or once they are under 0.35 eV/Å and two steps have gained under 0.03 eV.", "check_against_measurements": {"summary": "This method failed its comparison with measurements on such contacts. Against published barriers of 12 compound contacts on Si and Ge, half of them sputtered nitrides and most with one reading, it was 0.30 eV off (root mean square). The difference between two contacts was 0.36 eV off, which is worse than the 0.26 eV of predicting none, and had the right sign in only 7 of 18 pairs that differ by 0.2 eV or more. Three of the nitrides, including the worst miss, had an amorphous layer at the interface, which the calculation lacks, but it fails without them too. SiGe and interface energies are unchecked. So these values are this method's, and aren't known to be a real contact's.", "properties": {}}, "known_limit": "In the comparison with measurements, six of the seven contacts on Ge whose electron barriers were calculated under 0.35 eV measure 0.49 to 0.60 eV. So a low calculated electron barrier on Ge, or a high one for holes, is probably not a real contact's.", "notes": ["every interface is clean and at 0 K; the search lets the outer 3 to 4 Å of each crystal mix, which for a reactive metal can take up most or all of the contact, as that may be only 11 Å thick", "the search is short and can miss the lowest arrangement, and the barriers have no image lowering or band bending", "the k-mesh is shifted to leave out the zone's centre, so states at a band's very edge aren't sampled; a negative barrier means that the Fermi level lies in the band, and its size is rough", "VASP supplied the band edges' small steps from the k-mesh to the true extrema, and the spin–orbit shift"], "caution": "Some of these results are doubtful; see the notes after them.", "electron_barrier_eV": 0.31, "hole_barrier_eV": 0.34, "hse06_band_gap_eV": 0.65, "interface_energy_J_per_m2": -0.3, "interface_energy_with_no_reservoir_J_per_m2": -0.11, "values_are": "means over the cells", "cells_without_a_result": 0, "barrier_standard_error_eV": 0.14, "barrier_standard_error_is": "from the 0.14 eV by which such a contact's cells usually scatter", "chemical_potentials_against_the_elements_eV": {"Ge": 0.0, "Zr": -0.26, "Au": -0.77}, "cells": [{"contact_face": "(100)", "contact_strains_percent": [3.0, 3.0], "area_angstrom2": 64.4, "formula": "Au12Ge58Zr42", "electron_barrier_eV": 0.31, "hole_barrier_eV": 0.34, "interface_energy_J_per_m2": -0.3, "depth_of_the_deepest_atom_whose_bonding_differs_from_the_bulks_angstrom": 5.7, "k_mesh": [4, 4, 1], "largest_force_eV_per_angstrom": 0.08, "relaxation_settled": true, "thickest_mixed_layer_angstrom": 2.4, "contact_atoms": 54, "contact_atoms_over_3.6_angstrom_from_the_semiconductors": 34, "structure_from_the_learned_potential": {"lattice_angstrom": [[8.027, 0.0, 0.0], [0.0, 8.027, 0.0], [-1.239, -4.014, 38.192]], "species": ["Zr", "Zr", "Au", "Au", "Zr", "Zr", "Zr", "Zr", "Zr", "Zr", "Ge", "Ge", "Ge", "Ge", "Ge", "Ge", "Zr", "Ge", "Zr", "Ge", "Ge", "Ge", "Ge", "Ge", "Ge", "Ge", "Ge", "Ge", "Ge", "Ge", "Ge", "Ge", "Ge", "Ge", "Ge", "Ge", "Ge", "Ge", "Ge", "Ge", "Ge", "Ge", "Ge", "Ge", "Ge", "Ge", "Ge", "Ge", "Ge", "Ge", "Ge", "Ge", "Ge", "Ge", "Ge", "Ge", "Ge", "Ge", "Ge", "Ge", "Ge", "Ge", "Ge", "Ge", "Ge", "Ge", "Zr", "Zr", "Ge", "Ge", "Ge", "Ge", "Zr", "Zr", "Zr", "Zr", "Zr", "Zr", "Au", "Au", "Zr", "Zr", "Zr", "Zr", "Au", "Au", "Zr", "Zr", "Zr", "Zr", "Au", "Au", "Zr", "Zr", "Zr", "Zr", "Zr", "Zr", "Zr", "Zr", "Au", "Au", "Zr", "Zr", "Zr", "Zr", "Au", "Au", "Zr", "Zr", "Zr", "Zr"], "cartesian_positions_angstrom": [[3.379, 3.216, -13.121], [7.382, 7.252, -13.089], [5.356, 5.216, -12.042], [1.347, 1.236, -12.062], [0.369, 4.312, -11.898], [4.344, 8.225, -11.966], [2.373, 6.234, -11.602], [6.383, 2.269, -11.624], [3.558, 3.261, -10.087], [7.556, 7.223, -9.975], [0.447, 2.353, -9.825], [6.525, 4.482, -9.651], [4.562, 6.219, -9.678], [2.405, 8.425, -9.758], [5.177, 0.783, -9.542], [1.417, 4.965, -9.277], [6.264, 2.266, -7.756], [4.076, 3.958, -7.268], [1.907, 2.127, -7.579], [-0.045, 7.987, -7.262], [7.979, 4.35, -7.272], [3.922, 8.034, -7.274], [4.018, 5.986, -5.78], [4.043, 1.992, -5.691], [-0.011, 6.165, -5.644], [-0.006, 1.94, -5.636], [6.02, 2.007, -4.257], [6.02, 6.02, -4.257], [2.007, 2.007, -4.257], [2.007, 6.02, -4.257], [6.02, 4.013, -2.838], [6.02, 8.027, -2.838], [2.007, 4.013, -2.838], [2.007, 8.027, -2.838], [0.0, 0.0, -1.419], [0.0, 4.013, -1.419], [4.013, 0.0, -1.419], [4.013, 4.013, -1.419], [0.0, 2.007, 0.0], [0.0, 6.02, 0.0], [4.013, 2.007, 0.0], [4.013, 6.02, 0.0], [2.007, 6.02, 1.419], [2.007, 2.007, 1.419], [6.02, 6.02, 1.419], [6.02, 2.007, 1.419], [2.007, 8.027, 2.838], [2.007, 4.013, 2.838], [6.02, 8.027, 2.838], [6.02, 4.013, 2.838], [4.013, 4.013, 4.257], [4.013, 0.0, 4.257], [8.027, 4.013, 4.257], [8.027, 0.0, 4.257], [4.1, 6.005, 5.669], [3.971, 2.028, 5.722], [7.984, 6.041, 5.722], [8.113, 1.991, 5.669], [6.07, 2.134, 6.988], [2.056, 6.147, 6.988], [2.001, 2.026, 7.262], [6.014, 6.039, 7.262], [5.926, 0.37, 8.63], [1.912, 4.383, 8.629], [2.259, 7.918, 8.669], [6.272, 3.904, 8.669], [1.214, 2.198, 10.02], [5.228, 6.211, 10.021], [4.035, 0.976, 10.361], [8.048, 4.989, 10.361], [7.276, 0.316, 10.812], [3.263, 4.33, 10.811], [2.02, 7.133, 11.261], [6.033, 3.12, 11.261], [3.133, 2.204, 12.73], [7.146, 6.217, 12.73], [5.135, 8.216, 12.823], [1.121, 4.202, 12.822], [4.232, 5.338, 12.993], [0.219, 1.325, 12.993], [2.114, 7.22, 14.176], [6.128, 3.206, 14.176], [5.179, 6.235, 15.573], [1.167, 2.223, 15.573], [0.134, 5.233, 15.498], [4.146, 1.22, 15.498], [3.162, 4.222, 15.554], [7.176, 8.236, 15.554], [2.152, 7.243, 16.896], [6.166, 3.229, 16.896], [4.152, 5.243, 18.256], [0.142, 1.233, 18.255], [1.15, 4.252, 18.246], [5.162, 8.266, 18.242], [3.158, 2.24, 18.265], [7.172, 6.252, 18.261], [2.141, 7.251, 19.61], [6.154, 3.238, 19.61], [5.146, 6.252, 20.914], [1.137, 2.24, 20.926], [0.124, 5.237, 20.95], [4.14, 1.222, 20.949], [3.144, 4.248, 20.994], [7.16, 8.263, 20.976], [2.112, 7.227, 22.327], [6.126, 3.212, 22.332], [4.151, 5.252, 23.701], [0.136, 1.236, 23.708], [1.067, 4.179, 23.635], [5.118, 8.21, 23.632], [3.098, 2.179, 23.637], [7.082, 6.203, 23.626]]}, "structure_relaxed_in_r2scan": {"lattice_angstrom": [[8.027, 0.0, 0.0], [0.0, 8.027, 0.0], [-1.34, -4.515, 38.145]], "species": ["Zr", "Zr", "Au", "Au", "Zr", "Zr", "Zr", "Zr", "Zr", "Zr", "Ge", "Ge", "Ge", "Ge", "Ge", "Ge", "Zr", "Ge", "Zr", "Ge", "Ge", "Ge", "Ge", "Ge", "Ge", "Ge", "Ge", "Ge", "Ge", "Ge", "Ge", "Ge", "Ge", "Ge", "Ge", "Ge", "Ge", "Ge", "Ge", "Ge", "Ge", "Ge", "Ge", "Ge", "Ge", "Ge", "Ge", "Ge", "Ge", "Ge", "Ge", "Ge", "Ge", "Ge", "Ge", "Ge", "Ge", "Ge", "Ge", "Ge", "Ge", "Ge", "Ge", "Ge", "Ge", "Ge", "Zr", "Zr", "Ge", "Ge", "Ge", "Ge", "Zr", "Zr", "Zr", "Zr", "Zr", "Zr", "Au", "Au", "Zr", "Zr", "Zr", "Zr", "Au", "Au", "Zr", "Zr", "Zr", "Zr", "Au", "Au", "Zr", "Zr", "Zr", "Zr", "Zr", "Zr", "Zr", "Zr", "Au", "Au", "Zr", "Zr", "Zr", "Zr", "Au", "Au", "Zr", "Zr", "Zr", "Zr"], "cartesian_positions_angstrom": [[3.541, 3.691, -13.091], [7.535, 7.746, -13.075], [5.538, 5.697, -11.968], [1.498, 1.708, -12.099], [0.546, 4.771, -11.831], [4.543, 8.723, -11.893], [2.549, 6.666, -11.714], [6.522, 2.774, -11.581], [3.485, 3.636, -10.087], [7.682, 7.881, -10.014], [0.695, 2.827, -9.804], [6.754, 5.039, -9.511], [4.639, 6.795, -9.553], [2.516, 8.784, -9.876], [5.322, 1.357, -9.463], [1.451, 5.783, -9.337], [6.582, 2.858, -7.81], [4.034, 3.92, -7.264], [1.938, 1.942, -7.516], [0.036, 7.936, -7.27], [8.836, 4.452, -7.345], [3.529, 7.717, -7.281], [3.998, 5.882, -5.714], [4.091, 1.833, -5.773], [-0.003, 6.07, -5.68], [-0.048, 1.853, -5.63], [6.02, 2.007, -4.257], [6.02, 6.02, -4.257], [2.007, 2.007, -4.257], [2.007, 6.02, -4.257], [6.02, 4.013, -2.838], [6.02, 8.027, -2.838], [2.007, 4.013, -2.838], [2.007, 8.027, -2.838], [0.0, 0.0, -1.419], [0.0, 4.013, -1.419], [4.013, 0.0, -1.419], [4.013, 4.013, -1.419], [0.0, 2.007, 0.0], [0.0, 6.02, 0.0], [4.013, 2.007, 0.0], [4.013, 6.02, 0.0], [2.007, 6.02, 1.419], [2.007, 2.007, 1.419], [6.02, 6.02, 1.419], [6.02, 2.007, 1.419], [2.007, 8.027, 2.838], [2.007, 4.013, 2.838], [6.02, 8.027, 2.838], [6.02, 4.013, 2.838], [4.013, 4.013, 4.257], [4.013, 0.0, 4.257], [8.027, 4.013, 4.257], [8.027, 0.0, 4.257], [4.088, 6.013, 5.667], [3.963, 2.018, 5.716], [7.976, 6.031, 5.716], [8.103, 2.0, 5.666], [6.06, 2.115, 6.997], [2.045, 6.129, 6.998], [1.988, 2.054, 7.241], [6.001, 6.068, 7.24], [5.966, 0.348, 8.663], [1.952, 4.361, 8.663], [2.09, 7.94, 8.646], [6.101, 3.927, 8.646], [1.29, 2.174, 10.065], [5.305, 6.188, 10.065], [4.027, 0.86, 10.335], [8.038, 4.872, 10.334], [7.308, 0.309, 10.813], [3.293, 4.322, 10.813], [2.067, 7.064, 11.248], [6.079, 3.051, 11.249], [3.178, 2.123, 12.724], [7.191, 6.137, 12.723], [5.157, 8.112, 12.816], [1.142, 4.097, 12.814], [4.282, 5.224, 13.01], [0.268, 1.21, 13.012], [2.145, 7.135, 14.13], [6.159, 3.12, 14.135], [5.217, 6.147, 15.556], [1.203, 2.135, 15.558], [0.191, 5.166, 15.486], [4.204, 1.151, 15.49], [3.195, 4.137, 15.54], [7.208, 8.158, 15.542], [2.225, 7.193, 16.846], [6.234, 3.185, 16.85], [4.206, 5.194, 18.227], [0.197, 1.177, 18.229], [1.195, 4.206, 18.206], [5.205, 8.218, 18.214], [3.224, 2.183, 18.233], [7.23, 6.2, 18.22], [2.19, 7.212, 19.573], [6.212, 3.193, 19.578], [5.188, 6.21, 20.918], [1.184, 2.201, 20.913], [0.184, 5.214, 20.911], [4.204, 1.193, 20.939], [3.206, 4.209, 20.945], [7.209, 8.228, 20.932], [2.182, 7.22, 22.3], [6.192, 3.185, 22.3], [4.198, 5.224, 23.67], [0.181, 1.2, 23.647], [1.132, 4.175, 23.564], [5.167, 8.181, 23.628], [3.171, 2.157, 23.612], [7.153, 6.189, 23.577]]}}], "notes_on_the_results": {"notes": ["in its cell the two crystals have mixed, so the interface isn't abrupt: the barrier there is that of the mixed layer found, and not of the contact's own crystal and face, and the interface energy includes the heat of that reaction, as far as this thin cell and short search let it go", "the search could add or remove atoms at the chemical potentials given, as if from a reservoir, and the interface energy includes what that gained; had the two crystals been their only source, with pure elements left over, the same cells would give −0.11 J/m², or less if those elements reacted in turn"]}, "run_times": ["structure search with the learned potential PET-MAD (112 atoms): 554 s on 16 vCPUs (AMD EPYC).", "r²SCAN relaxation in our DFT code (112 atoms): 1,204 s on 16 vCPUs (AMD EPYC).", "r²SCAN single point in our DFT code (112 atoms): 944 s on 16 vCPUs (Intel Xeon)."]}